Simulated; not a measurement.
{"series": "surface segregation, as the face changes (dopant: Sc; its sublattice: cation sites; crystal: InN; cover: none)", "what_changes": "the face", "about": "These values are gathered from the members' own records, and the series may have further members that aren't given here. A pair of members is compared in the methods that have both. The methods disagree on it if two put it in opposite orders, each by more than any stated margin, and it's otherwise too close to tell if one is within that margin. Signs are counted likewise. A percentage is null where the mean size is within the margin. Agreement between methods doesn't show that they're right.", "quantities": [{"quantity": "the segregation energy from a deep layer to the lowest site in the outermost layer of the atoms that it replaces, with any cover left in place, in eV", "methods_and_checks": ["Plane-wave PAW DFT on slabs in the DFT code, with no zero-point terms. The structures were relaxed with r²SCAN+rVV10, and any other method is a single point on those. This sort of step missed our check against measurements. Against 6 measured segregation enthalpies on Si(001) and Ge(001), r²SCAN+rVV10 was off by 0.29 eV on average (53% of their mean size), and too low in 4. On the same structures the error was 0.30 eV (53%) in HSE06-D3(BJ), 0.26 eV (47%) in rev-vdW-DF2, 0.28 eV (51%) in RPBE. Of 9 differences over 0.3 eV between those cases, r²SCAN+rVV10 had the right sign in 8, and was off by 0.39 eV (72%) on average. The references are all one laboratory's, from growth that may not have reached equilibrium, and no compound was checked. RPBE has no dispersion term, so can put a state that dispersion binds, as it does a large adsorbed molecule, far too high. The methods' agreement is therefore also counted without it. "], "members": [{"member": "(0001)-2×2 with metal adatoms", "r²SCAN+rVV10": 3.43, "HSE06-D3(BJ)": 3.58, "rev-vdW-DF2": 3.41, "RPBE": 3.57}, {"member": "(10-10)", "r²SCAN+rVV10": 0.01, "HSE06-D3(BJ)": 0.11, "rev-vdW-DF2": 0.08, "RPBE": 0.09}], "agreement": {"margin": 0.03, "all methods but RPBE": {"on_each_member's_sign": {"agree": 1, "disagree": 0, "too_close_to_tell": 1}, "on_each_pair's_order": {"agree": 1, "disagree": 0}}, "all methods": {"on_each_member's_sign": {"agree": 1, "disagree": 0, "too_close_to_tell": 1}, "on_each_pair's_order": {"agree": 1, "disagree": 0}}, "HSE06-D3(BJ) against r²SCAN+rVV10": {"on_each_member's_sign": {"agree": 1, "disagree": 0, "too_close_to_tell": 1}, "on_each_pair's_order": {"agree": 1, "disagree": 0}, "mean_difference": 0.125, "mean_absolute_difference_as_percent_of_the_mean_size": 7.3, "mean_absolute_difference_in_changes_between_members_as_percent_of_their_mean_size": 1.5}, "rev-vdW-DF2 against r²SCAN+rVV10": {"on_each_member's_sign": {"agree": 1, "disagree": 0, "too_close_to_tell": 1}, "on_each_pair's_order": {"agree": 1, "disagree": 0}, "mean_difference": 0.025, "mean_absolute_difference_as_percent_of_the_mean_size": 2.6, "mean_absolute_difference_in_changes_between_members_as_percent_of_their_mean_size": 2.6}, "RPBE against r²SCAN+rVV10": {"on_each_member's_sign": {"agree": 1, "disagree": 0, "too_close_to_tell": 1}, "on_each_pair's_order": {"agree": 1, "disagree": 0}, "mean_difference": 0.11, "mean_absolute_difference_as_percent_of_the_mean_size": 6.4, "mean_absolute_difference_in_changes_between_members_as_percent_of_their_mean_size": 1.8}}}, {"quantity": "the segregation energy from a deep layer to the lowest site in the second outermost layer of the atoms that it replaces, with any cover left in place, in eV", "methods_and_checks": ["Plane-wave PAW DFT on slabs in the DFT code, with no zero-point terms. The structures were relaxed with r²SCAN+rVV10, and any other method is a single point on those. This sort of step missed our check against measurements. Against 6 measured segregation enthalpies on Si(001) and Ge(001), r²SCAN+rVV10 was off by 0.29 eV on average (53% of their mean size), and too low in 4. On the same structures the error was 0.30 eV (53%) in HSE06-D3(BJ), 0.26 eV (47%) in rev-vdW-DF2, 0.28 eV (51%) in RPBE. Of 9 differences over 0.3 eV between those cases, r²SCAN+rVV10 had the right sign in 8, and was off by 0.39 eV (72%) on average. The references are all one laboratory's, from growth that may not have reached equilibrium, and no compound was checked. RPBE has no dispersion term, so can put a state that dispersion binds, as it does a large adsorbed molecule, far too high. The methods' agreement is therefore also counted without it. "], "members": [{"member": "(0001)-2×2 with metal adatoms", "r²SCAN+rVV10": 0.21, "HSE06-D3(BJ)": 0.29, "rev-vdW-DF2": 0.27, "RPBE": 0.24}, {"member": "(10-10)", "r²SCAN+rVV10": -0.16, "HSE06-D3(BJ)": -0.14, "rev-vdW-DF2": -0.15, "RPBE": -0.09}], "agreement": {"margin": 0.03, "all methods but RPBE": {"on_each_member's_sign": {"agree": 2, "disagree": 0}, "on_each_pair's_order": {"agree": 1, "disagree": 0}}, "all methods": {"on_each_member's_sign": {"agree": 2, "disagree": 0}, "on_each_pair's_order": {"agree": 1, "disagree": 0}}, "HSE06-D3(BJ) against r²SCAN+rVV10": {"on_each_member's_sign": {"agree": 2, "disagree": 0}, "on_each_pair's_order": {"agree": 1, "disagree": 0}, "mean_difference": 0.05, "mean_absolute_difference_as_percent_of_the_mean_size": 27.0, "mean_absolute_difference_in_changes_between_members_as_percent_of_their_mean_size": 16.2}, "rev-vdW-DF2 against r²SCAN+rVV10": {"on_each_member's_sign": {"agree": 2, "disagree": 0}, "on_each_pair's_order": {"agree": 1, "disagree": 0}, "mean_difference": 0.035, "mean_absolute_difference_as_percent_of_the_mean_size": 18.9, "mean_absolute_difference_in_changes_between_members_as_percent_of_their_mean_size": 13.5}, "RPBE against r²SCAN+rVV10": {"on_each_member's_sign": {"agree": 2, "disagree": 0}, "on_each_pair's_order": {"agree": 1, "disagree": 0}, "mean_difference": 0.05, "mean_absolute_difference_as_percent_of_the_mean_size": 27.0, "mean_absolute_difference_in_changes_between_members_as_percent_of_their_mean_size": 10.8}}}]}